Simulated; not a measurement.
{"formula": "RbNaOsF6", "space_group": "P312", "property": "refractive index and optical absorption", "method": {"name": "r²SCAN by independent particles, moved to HSE06's gap, without excitons, local fields, phonons or spin–orbit coupling", "program": "dft", "known_error": "We have no test on magnets, and in our tests on 54 other crystals with direct gaps over 1.2 eV, it missed the refractive index measured below the gap by 3% on average."}, "notes": ["Spin–orbit coupling, which is left out, may change the gap and this spectrum.", "The onsets share the error of HSE06's gap. In our one test on a magnet of a 4d or 5d metal HSE06's gap was about 2 eV wider than the measured one, and in 44 magnetic insulators of 3d metals it missed by 0.7 eV on average.", "Coordinates of k are in the reciprocal axes of the conventional cell.", "The remaining notes are on the crystal's structure and ground state.", "The magnetic orders were compared without spin–orbit coupling, which is strong on Os, and can change which is lowest.", "r²SCAN can choose the wrong magnetic order, or give one to a crystal that really has none."], "caution": "Some of these results are doubtful; see the notes after them.", "values": {"refractive_index_at_long_wavelengths": 1.44, "electronic_permittivity": 2.08, "refractive_index_at_589_nm": 1.46, "refractive_index_at_589_nm_by_polarisation": {"across c": 1.47, "along c": 1.45}, "birefringence_at_long_wavelengths": 0.014, "birefringence_at_589_nm": 0.022, "abbe_number": null, "onset_of_direct_absorption_at_1_per_μm_eV": 2.35, "onset_above_band_gap_eV": 0.03, "onset_of_direct_absorption_at_10_per_μm_eV": 7.11, "direct_absorption_at_589_nm_per_μm": 0, "efficiency_of_an_ideal_solar_cell_0.5_μm_thick_by_direct_absorption_percent": 2.2}, "structure": {"cell": {"a": 5.748, "c": 5.827}, "sites": [["Rb", "1a", 0, 0, 0], ["Na", "1d", "1/3", "2/3", 0.5], ["Os", "1f", "2/3", "1/3", 0.5], ["F", "6l", 0.3893, 0.0439, 0.6849]], "relaxed_in": "r²SCAN", "starting_structure": "a calculated one from the Alexandria database"}, "ground_state": {"method": "r²SCAN", "program": "dft", "energy_above_hull_meV_per_atom": 50, "magnetic_order": "ferromagnetic", "kind_of_order_is_decided_in_this_method": false}, "notes_on_the_results": {"notes": ["Every transition is moved up by 1.58 eV, which makes the least direct gap 2.34 eV, as in HSE06. The band gap in HSE06 is 2.32 eV, and without phonons nothing is absorbed between the two.", "The transition across r²SCAN's least direct gap, at a point near k = (0.4, 0.2, 0.46), is forbidden or nearly so: its Kane energy 2|p|²/m is under 0.01 eV. No transition at that point up to 3.0 eV higher has a mean Kane energy of 1 eV.", "Some polarisation reaches 1 per μm at 2.34 eV, but from 2.46 to 6.75 eV none does, and only at 6.91 eV do they all. By axis, it is first reached at 2.34 eV across c and 6.76 eV along c. In between, the strongest absorption falls back to 0.00 per μm, at 2.60 eV.", "Up to 9 eV, the mean ε₂, smoothed by 0.1 eV, has peaks of 1.9 at 7.3 eV and 0.56 at 8.3 eV.", "The mean index doesn't rise from 656 nm to 486, where it is 1.46 and 1.44, so it has no Abbe number.", "Sunlight (AM1.5G) offers 8.7 mA/cm² above the band gap of 2.32 eV, of which a film 500 nm thick on a mirror, with no reflection at its front, absorbs 1.2. With only the radiative loss of a perfect absorber with that gap, a film's efficiency would be 2.2%. That is as uncertain as the absorption near the edge.", "The shift exceeds the gap that it corrects, so the strength of the absorption near the edge is uncertain. Where that absorption is strong, the index is uncertain too, even at long wavelengths. In a magnet one shift for all transitions is crude, and those within an ion's own shell, which colour many such crystals, are missing. Its magnetic order, with its orbitals, has less symmetry than the given structure, and so adds to any difference between polarisations. Domains, or warmth, would average that part out. If p, d or f levels of Os form a band edge, spin–orbit coupling mixes them, which can brighten a weak or forbidden transition, though not one that parity forbids, and can shrink the spread between polarisations.", "The order of its spins splits polarisations that the given structure makes alike, so the spread of the onsets is unsure, and the birefringence may owe something to that order.", "A weaker band lies below the main absorption, and the onset at 1 per μm may be either's.", "The remaining notes are on the crystal's structure and ground state.", "The magnetic order is undecided, since the lowest states are too close to rank with confidence.", "A distortion to a lower symmetry strains the crystal by up to 1.4% and shifts atoms by up to 0.06 Å, which is averaged out in the structure that is given.", "Without a U, the gap in r²SCAN of a compound with moments on an open d shell can be several times too narrow.", "By the formula's charges, its Os has four 5d electrons, and in an octahedron spin–orbit coupling usually leaves such an ion with no moment (J = 0). So the real crystal may well have no moments on Os, and no order of them. In our tests K₂OsBr₆ and Ba₂YIrO₆ kept their moments even with the coupling, though both are really non-magnetic (Warzanowski et al., doi:10.1103/PhysRevB.108.125120, 2023; and Hammerath et al., arXiv:1707.06027, 2017)."]}, "run_times": {"this_property": ["HSE06 single point with band energies (9 atoms, 45 k-points, bands at 6 k-points, spin-polarised): 65 s on 16 vCPUs (Intel Xeon).", "r²SCAN single point with independent-particle optics (9 atoms, 240 k-points, 120-point k-mesh for the optics, 78 bands, k·p interpolation between the k-points, spin-polarised): 42 s on 16 vCPUs (Intel Xeon).", "r²SCAN single point with independent-particle optics (9 atoms, 240 k-points, 1 k-point for the optics, 18 empty bands, spin-polarised): 1.8 min on 16 vCPUs (Intel Xeon).", "Together these used 57 vCPU-minutes."]}}